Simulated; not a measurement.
{"formula": "Tb7RhI12", "space_group": "R-3", "property": "Bader charges", "method": {"name": "r²SCAN+rVV10, with Bader's analysis of the density", "program": "our DFT code", "known_error": "In our tests on ten compounds of lanthanides with 4f in the core, our DFT code's charge on the lanthanide was 0.03 to 0.08 e higher than VASP's, and no other element's differed by more."}, "notes": ["Sites are numbered by element in the order of the structure's list, and are given only where an element's atoms differ by 0.05 e or more.", "A Bader charge is not an oxidation state: in a salt it's usually smaller, and in an alloy it also counts how the atoms share the space.", "Our own script averages the atoms' charges, and gives any maximum of the density on a bond between two like atoms of a non-metal or metalloid to those atoms.", "The values leave out spin–orbit coupling.", "The remaining notes are on the crystal's structure and ground state.", "Tb is calculated as trivalent, with its 4f electrons held in the core, so their moment and levels are left out. Its PAW file is pslibrary's, regenerated with an added f projector that was set by agreement with VASP.", "The ground state's values with spin–orbit coupling are our DFT code's without it, plus the changes that VASP finds in r²SCAN, since our DFT code can't add it with our PAW files that hold 4f electrons in the core."], "caution": "The crystal's structure or ground state is in some doubt; see the notes after the results.", "structure": {"cell": {"a": 15.436, "c": 10.733}, "sites": [["Tb", "3a", 0, 0, 0], ["Tb", "18f", 0.0442, 0.16, 0.3591], ["Rh", "3b", 0, 0, 0.5], ["I", "18f", 0.016, 0.5876, 0.16], ["I", "18f", 0.0507, 0.1817, 0.8401]], "relaxed_in": "r²SCAN+rVV10", "starting_structure": "a calculated one from the Materials Project"}, "values": {"mean_charges_e": {"Tb": 1.63, "Rh": -3.0, "I": -0.7}, "charges_of_unlike_sites_e": {"Tb1": 1.84, "Tb2": 1.59}, "mean_basin_volumes_Å3": {"Tb": 19.0, "Rh": 36.3, "I": 47.2}}, "ground_state": {"method": "r²SCAN+rVV10", "program": "our DFT code", "energy_above_hull_meV_per_atom": 0, "magnetic_order_without_4f_moments": "none"}, "notes_on_the_results": {"notes": ["The remaining notes are on the crystal's structure and ground state.", "The ground state's band edges weren't searched for again with spin–orbit coupling, so its gap with that may be too wide.", "In r²SCAN+rVV10, a gap as narrow as this crystal's is often half the real one, or less."]}, "run_times": {"this_property": ["Our DFT code, r²SCAN+rVV10 single point with Bader charges (20 atoms, 4×4×4 k-mesh): 26 s on 16 vCPUs (AMD EPYC)."]}}